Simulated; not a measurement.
{"material": "amorphous Hf₉₃Al₇ oxynitride with 31% N", "nominal_atomic_percent": {"Al": 2.59, "Hf": 34.43, "N": 19.52, "O": 43.46}, "how_its_cells_were_made": "The learned potential PET-MAD-S 1.6 cooled 6 melts of about 99 atoms (starting temperature 4200 to 4500 K) at 93 to 99 K/ps, with its pressure corrected to DFT's, to 45% of their starting temperature, and then to 300 K in a few ps. VASP, in r²SCAN+rVV10 without spin, then relaxed each glass's atoms and volume at 0 K. Springs kept the hot anions from pairing. So fast a quench leaves more disorder than a real glass has, and the composition may really crystallise or unmix.", "cell": "Number 6 of 6. One cell's values scatter about the glass's.", "atoms_in_the_cell": {"Al": 3, "Hf": 33, "N": 19, "O": 42}, "structure": {"method": "A learned potential's quench, last relaxed in r²SCAN+rVV10 by our DFT code.", "cubic_cell_side_angstrom": 10.596, "positions_angstrom": {"Al": [[8.38, 0.67, 7.9], [0.74, 4.88, 3.74], [3.3, 8.7, 9.65]], "Hf": [[1.07, 0.67, 4.66], [9.16, 3.38, 5.73], [3.38, 5.35, 9.56], [2.98, 3.35, 6.18], [0.42, 8.08, 4.14], [5.98, 10.01, 10.13], [8.14, 8.93, 1.78], [4.98, 9.5, 4.03], [0.7, 3.24, 1.24], [5.89, 1.79, 6.42], [5.48, 2.2, 9.41], [0.34, 7.83, 10.33], [7.59, 1.56, 1.56], [3.37, 6.95, 5.03], [9.15, 5.95, 1.45], [2.49, 10.35, 1.76], [6.31, 6.89, 9.68], [2.69, 5.88, 1.91], [0.74, 6.04, 6.79], [6.35, 5.38, 6.89], [8.61, 7.68, 7.62], [0.56, 3.21, 8.63], [8.45, 0.2, 5.0], [7.84, 6.9, 4.37], [6.03, 4.31, 4.01], [3.71, 2.6, 3.09], [10.0, 0.57, 10.34], [5.87, 4.34, 1.09], [5.49, 7.11, 2.22], [8.27, 4.11, 9.23], [0.77, 9.19, 7.21], [2.96, 0.77, 7.86], [5.97, 9.3, 7.07]], "N": [[1.66, 6.48, 3.65], [8.1, 10.47, 0.32], [4.37, 4.78, 2.67], [6.68, 8.46, 3.43], [1.58, 2.25, 7.25], [4.69, 6.24, 0.46], [4.79, 2.92, 5.06], [1.63, 7.72, 6.02], [6.2, 2.85, 2.55], [0.01, 7.44, 8.25], [7.72, 5.97, 8.32], [9.31, 7.55, 3.07], [3.89, 7.89, 3.15], [8.06, 1.72, 6.33], [1.32, 9.76, 3.31], [6.55, 0.57, 8.37], [7.1, 5.77, 2.7], [7.66, 4.68, 5.31], [9.02, 7.67, 0.31]], "O": [[4.06, 0.46, 3.04], [7.17, 8.56, 8.81], [0.64, 6.49, 1.16], [2.14, 1.73, 1.85], [2.35, 2.25, 4.59], [2.16, 4.52, 0.38], [2.68, 5.29, 6.03], [4.84, 8.64, 8.81], [6.39, 8.3, 0.76], [2.01, 10.47, 6.22], [2.14, 9.6, 8.66], [0.78, 9.75, 0.45], [6.92, 7.41, 6.3], [4.22, 2.61, 7.68], [6.6, 3.48, 7.91], [9.94, 4.34, 10.43], [7.14, 2.96, 10.54], [9.19, 2.04, 8.93], [9.57, 6.99, 5.78], [4.52, 0.26, 6.76], [9.66, 4.17, 7.56], [10.26, 9.78, 5.42], [4.53, 3.73, 10.27], [5.78, 1.04, 0.63], [9.88, 10.26, 8.42], [4.12, 0.69, 9.49], [3.8, 9.36, 0.58], [9.94, 1.74, 4.55], [10.06, 4.44, 2.6], [0.3, 4.47, 5.35], [8.12, 0.16, 2.99], [1.95, 4.0, 2.81], [7.41, 5.41, 0.14], [1.72, 4.89, 8.33], [9.63, 1.94, 1.28], [1.0, 1.99, 10.14], [2.45, 7.18, 9.91], [8.07, 9.62, 6.72], [6.33, 0.06, 5.21], [4.96, 5.9, 8.32], [4.53, 8.53, 5.73], [5.16, 5.84, 5.22]]}}, "density": {"method": "The volume that VASP's r²SCAN+rVV10 gave after the learned potential's quench.", "known_error": "It was 4% from the measured density (root mean square) in 45 oxide glasses and dense films.", "g_per_cm3": 9.64}, "thermal_conductivity": {"method": "Calculated by the harmonic theory of Allen and Feldman, in r²SCAN+rVV10 without spin, by our plane-wave PAW DFT code. That relaxed the cell's atoms again at its volume, to 0.003 eV/Å, and found its force constants by perturbation theory, at 500 eV and Γ. They were interpolated to 4×4×4 wavevectors, with the long-ranged forces of the Born charges. A mode's diffusivity sums its couplings to the others by the heat flux, and we gave that sum's delta function a Gaussian's standard deviation of 1.2 meV, which is four spacings of the lower half of the modes. The modes have Bose–Einstein statistics, and the structure is frozen at every temperature. Anharmonicity, the long free paths of sound waves, any electrons' heat and a film's interfaces are left out.", "known_error": "It usually reads low, and it failed its check on films. For about 55 bulk oxide glasses at room temperature, it gave a median 0.8 of the measured value, and 0.65 to 1.1 for eight in ten. About a quarter of those were measured as diffusivities, which we multiplied by our own heat capacities. For 19 oxide and nitride films the median was 0.8 too, but that range was 0.5 to 1.6, and it predicted the changes between one laboratory's films no better than assuming none. In–Zn and In–Ga–Zn oxides read 0.45 to 0.75, and no oxide of Hf or Zr could be checked. Other temperatures are nearly unchecked, and the cold values can be much lower still, as Si₃N₄'s was at 100 K.", "cautions": ["Some of these results are doubtful; see the notes after them."], "at_300_k_w_per_m_k": 0.846, "along_x_y_and_z_at_300_k_w_per_m_k": [0.83, 0.87, 0.837], "by_temperature_w_per_m_k": {"100 K": 0.41, "150 K": 0.565, "200 K": 0.688, "250 K": 0.779, "300 K": 0.846, "400 K": 0.93, "500 K": 0.977, "600 K": 1.01}, "notes_on_the_results": {"cautions": ["In this cell, the Bragg reflections are near or over our limit for a glass, so there may be some crystalline order."]}}, "dielectric_response": {"method": "Perturbation theory in r²SCAN+rVV10 by our DFT code, on a shifted 2×2×2 mesh, with the ions' part from the harmonic modes at Γ. One soft mode can dominate that part in a cell.", "known_error": "These weren't themselves checked against measurements. In 356 oxide cells both constants were a median 2% above those of a method in VASP, whose static constant erred by about 25% against measured oxides. That one was 1.6 to 1.8 times too high for five of nine films with much La or Zr, and only 0.4 to 0.6 of the four highest measured constants, those of Nb₂O₅, SrTa₂O₆, LaLuO₃ and a bismuth borate.", "electronic_dielectric_constant": 5.38, "static_dielectric_constant": 22.2, "mean_born_charges_e": {"Al": 2.97, "Hf": 4.88, "N": -3.23, "O": -2.59}}, "run_times": ["r²SCAN+rVV10 relaxation, perturbation theory with a field and Allen–Feldman sums in our DFT code (97 atoms): 968 s on 16 vCPUs (AMD EPYC)."]}